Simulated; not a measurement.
{"material": "amorphous LaAlO₃", "defect": "Zn in place of Al", "method": "These results are calculated by density functional theory, in the hybrid HSE06 unless a key names another functional. The film is modelled by 6 periodic cells, with no surface, which were chosen from 8 for a low energy and a wide gap. First the learned potential PET-MAD-S 1.6 quenched them from the melt at about 60 K/ps, with springs to keep hot anions from pairing. r²SCAN then aged each by keeping whichever of over 100 local disturbances lowered it, and r²SCAN+rVV10 relaxed it to zero stress. Plain r²SCAN then relaxed its atoms once more. Each site is a random Al atom of a cell. The film only relaxes about the defect, and isn't melted or annealed with it, so an impurity that was there during growth may be bonded otherwise. Our plane-wave PAW DFT code relaxed each charge at fixed volume and spin, first in r²SCAN (500 eV) from distorted starts and from the neighbouring charges' structures, and then in HSE06 (450 eV) from the best of those, at the k-point (¼, ¼, ¼), with Γ too for the band edges. Spin–orbit coupling and zero-point motion are left out. Charged cells have Kumagai and Oba's correction, and vertical levels that of Gake et al., both in our own code, with the film's dielectric constants from perturbation theory in r²SCAN, at Γ in one to three of its cells.", "known_error": "In our tests, mostly on vacancies, H and main-group guests in oxides and nitrides, a site's thermodynamic level in HSE06 moved by 0.05 eV in VASP at the same structures (root mean square), by 0.2 in a cell four times as large, and by 0.2 with 60% more starts, which moved a mean of six sites by 0.1. Most hardly moved, and a few by 1 eV or more. Those starts moved HSE06's vertical levels by 0.4 eV, and formation energies in both HSE06 and r²SCAN by 0.2, apart from two sites in Si₃N₄. Where we compared them, HSE06's gaps of such cells lay from about 1.5 eV under measured ones (SiO₂ and AlN) to about 1 over (Nb₂O₅), so whether a level near an edge is in a real film's gap isn't settled.", "check_against_measurements": "In HSE06, eleven vertical levels in amorphous oxides were 0.9 eV from measured absorption, photoemission and detrapping energies (root mean square), which misses our bar of 0.6, though an absorption also has the attraction that these leave out. The error in a change was 1.2 eV, against 2.1 for predicting none. HSE06's thermodynamic levels in two silicate glasses failed against redox potentials in melts: under 80% of pairs were in order, and changes were worse than predicting none. A melt compensates each charge and these cells don't, and the errors follow the defect's charge, by about 1 eV for each unit.", "definitions": "A level is the Fermi level at which two relaxed charges are equal in energy, whatever barrier lies between them. A vertical level keeps the atoms of its first charge, and has no attraction between electron and hole. Each method's edges are its own highest filled and lowest empty levels of the same cell with nothing added. They can be tail states, and they and the film's own traps can lie on the miscoordinated atoms that a fast quench leaves. U is the level at which a charge gains an electron less that at which it loses one. It is given only at sites where every carrier is on or beside the defect, and the spin on the Zn changes in both steps with no bond between anions made or broken, so its mean needn't be the difference of the mean levels. A carrier counts as spread if under about half of it lies in a sphere of 15 atoms' volume. So small a cell can't hold a shallow, hydrogen-like state. A state with no unpaired electron is spin-restricted. Each method has its own state of each charge, which is the lowest that it found, except that one with a spread carrier has to be 0.7 eV lower to count, and one with a carrier trapped elsewhere 0.5 eV. Charges that weren't tried can be lower, as the film itself can trap further carriers. A bond is any contact within 0.45 Å of the covalent radii's sum that no third atom bridges at over 80°. Formation energies have the Fermi level at the method's own valence edge, and exchange atoms with hcp Zn and fcc Al. They leave out what the glass itself gained, where undoing the defect shows a gain. If the Zn held all the change, its formal valence would be the charge plus 3. An atom's spin or share is that in its Voronoi cell.", "charges_tried": ["0", "−1"], "site": "6 of 6", "place_angstrom": [8.65, 10.23, 0.07], "bonds_of_the_Al_that_was_there_in_r2scan": "O at 1.74, O at 1.76, O at 1.77, O at 1.80 Å", "the_host_cells_atoms_by_number_of_bonds_in_r2scan": {"Al": {"4": 16, "5": 5}, "La": {"6": 9, "7": 7, "8": 5}, "O": {"3": 21, "4": 41, "5": 1}}, "structure_before_relaxing_made_from_the_r2scan_host": {"lattice_angstrom": [[11.279, -0.109, -0.594], [-0.114, 11.239, 0.121], [-0.589, 0.108, 11.997]], "positions_angstrom": {"Al1": [9.94, 8.57, 10.46], "Al2": [1.31, 3.86, 5.98], "Al3": [10.45, 3.43, 3.3], "Al4": [5.85, 9.24, 1.19], "Al5": [0.14, 8.69, 5.21], "Al6": [9.59, 3.07, 6.33], "Al7": [3.1, 6.09, 8.29], "Al8": [7.46, 5.96, 12.18], "Al9": [9.51, 1.26, 1.74], "Al10": [6.97, 2.63, 9.95], "Al11": [7.73, 1.95, 4.01], "Al12": [1.02, 6.56, 10.64], "Al13": [4.09, 8.03, -1.28], "Al14": [3.2, 5.83, 5.51], "Al15": [5.57, 4.39, 4.13], "Al16": [6.9, 6.48, 2.33], "Al17": [3.39, 0.26, 1.31], "Al18": [0.38, 6.06, 7.49], "Al19": [2.9, 1.43, 7.67], "Al20": [5.07, 5.32, 10.15], "La21": [3.29, 6.24, 1.86], "La22": [3.0, 9.24, 7.44], "La23": [2.47, 3.36, 10.62], "La24": [6.49, 8.39, 9.4], "La25": [5.67, 3.47, 7.23], "La26": [9.36, 8.52, 7.25], "La27": [5.06, 0.09, 10.19], "La28": [9.08, 5.77, 5.07], "La29": [-0.38, 6.76, 2.0], "La30": [3.41, 9.26, 3.7], "La31": [6.19, -0.03, 6.46], "La32": [8.96, 0.56, 8.91], "La33": [5.91, 2.95, 1.12], "La34": [8.55, 9.72, 3.63], "La35": [10.47, 3.39, 11.4], "La36": [0.28, 0.66, 5.88], "La37": [0.44, 10.24, 2.09], "La38": [1.14, 11.13, 10.22], "La39": [2.35, 2.95, 2.93], "La40": [5.87, 7.34, 5.69], "La41": [8.49, 5.42, 9.06], "O42": [10.05, 6.24, 7.57], "O43": [7.8, 10.11, 7.71], "O44": [4.28, 4.52, 11.52], "O45": [10.02, 9.05, 0.05], "O46": [1.57, 4.68, 1.62], "O47": [5.45, 8.87, -0.49], "O48": [0.56, 2.77, 4.67], "O49": [4.42, 1.54, 6.82], "O50": [6.34, 4.17, 9.41], "O51": [10.55, 2.68, 1.72], "O52": [10.29, 0.15, 2.89], "O53": [5.69, 7.78, 2.22], "O54": [6.78, 5.72, 3.92], "O55": [6.08, 1.93, 11.24], "O56": [4.24, 6.98, 9.54], "O57": [7.68, 0.33, 4.65], "O58": [6.68, 1.51, 8.58], "O59": [2.32, 4.55, 4.65], "O60": [10.34, 9.75, 5.46], "O61": [2.46, 0.36, 2.83], "O62": [4.8, 9.48, 5.58], "O63": [2.11, 10.65, 0.44], "O64": [2.74, 9.44, 9.84], "O65": [7.03, 6.85, 7.61], "O66": [8.15, 7.94, 5.11], "O67": [3.2, 1.43, 9.42], "O68": [1.76, 11.21, 7.68], "O69": [3.74, 1.91, 0.81], "O70": [6.9, 5.05, 1.28], "O71": [7.93, 1.84, 2.27], "O72": [5.0, 10.03, 8.38], "O73": [-0.17, 7.5, 11.46], "O74": [1.76, 8.05, 2.31], "O75": [3.71, 7.02, 6.89], "O76": [9.73, 0.44, 0.22], "O77": [6.35, 2.88, 4.53], "O78": [10.95, 4.28, 6.1], "O79": [9.6, 5.23, -0.3], "O80": [10.29, 5.15, 3.21], "O81": [9.19, 2.9, 4.52], "O82": [7.48, 9.91, 1.35], "O83": [4.47, 4.18, 2.79], "O84": [6.51, 6.32, 10.75], "O85": [10.36, 9.87, 9.31], "O86": [1.48, 6.78, 8.87], "O87": [7.29, 10.44, 10.52], "O88": [0.49, 1.96, 10.84], "O89": [10.61, 8.47, 3.05], "O90": [1.66, 9.57, 5.23], "O91": [8.7, 2.83, 9.94], "O92": [10.01, 1.5, 6.92], "O93": [2.48, 7.03, 11.57], "O94": [4.65, 10.42, 1.75], "O95": [8.7, 7.77, 9.56], "O96": [3.88, 4.6, 8.82], "O97": [0.07, 7.25, 6.17], "O98": [4.83, 4.97, 5.63], "O99": [0.63, 4.86, 10.64], "O100": [8.22, 4.0, 6.88], "O101": [8.39, 7.03, 1.53], "O102": [3.68, 6.97, 4.21], "O103": [1.99, 5.31, 6.94], "O104": [1.78, 2.51, 6.96], "Zn105": [8.65, 10.23, 0.07]}}, "gap_in_hse06_ev": 5.2, "gap_in_r2scan_ev": 4.15, "levels": [{"charges": "0/−1", "above_valence_edge_in_hse06_ev": 1.07, "below_conduction_edge_in_hse06_ev": 4.13, "above_valence_edge_in_r2scan_ev": 0.33, "notes_on_hse06": ["Here a carrier lies mainly on the film's atoms beyond the defect's first neighbours at charge 0, in a trap that the film has anyway or that the defect made."]}], "states_in_hse06": [{"charge": "0", "unpaired_electrons": 1, "carriers": "some trapped elsewhere in the film", "lowest_of_the_charges_tried_at_fermi_levels": "below 1.07 eV", "formation_energy_in_r2scan_ev": 5.92, "bonds_of_the_added_Zn": "O at 1.91, O at 1.92, O at 2.00, O at 2.03 Å", "atoms_with_most_spin": [{"atom": "O74", "spin": 0.93, "from_the_added_atom_angstrom": 5.3, "bonds": "La at 2.60, La at 2.60, La at 2.64, La at 2.93 Å"}], "other_minima": [{"uncorrected_energy_over_this_in_hse06_ev": 0.51, "unpaired_electrons": 1}, {"uncorrected_energy_over_this_in_hse06_ev": 0.71, "unpaired_electrons": 1, "carriers": "on or beside the defect"}], "unpaired_electrons_tried_in_either_method": [1], "starts": {"HSE06": 3, "r²SCAN": 9}, "largest_force_ev_per_angstrom": 0.012, "relaxed_positions_of_atoms_that_moved_over_0.15_angstrom": {"La21": [3.49, 5.99, 1.7], "La29": [-0.54, 6.86, 1.91], "La37": [0.29, 10.44, 2.03], "La39": [2.44, 2.83, 2.99], "O45": [10.17, 8.94, 0.11], "O46": [1.88, 4.34, 1.45], "O53": [5.61, 7.58, 2.1], "O69": [3.87, 1.74, 0.79], "O74": [1.82, 7.93, 2.11], "O76": [9.91, 0.52, 0.27], "O82": [7.36, 9.82, 1.59], "O89": [10.74, 8.53, 3.0], "O94": [4.55, 10.23, 1.8], "O102": [3.52, 6.92, 4.1]}}, {"charge": "−1", "unpaired_electrons": 0, "lowest_of_the_charges_tried_at_fermi_levels": "above 1.07 eV", "formation_energy_in_r2scan_ev": 6.25, "correction_included_in_hse06_ev": 0.06, "bonds_of_the_added_Zn": "O at 1.91, O at 1.93, O at 2.00, O at 2.03 Å", "unpaired_electrons_tried_in_either_method": [0], "starts": {"HSE06": 1, "r²SCAN": 7}, "largest_force_ev_per_angstrom": 0.028, "relaxed_positions_of_atoms_that_moved_over_0.15_angstrom": {"La29": [-0.42, 6.92, 1.97], "La30": [3.28, 9.14, 3.7], "La37": [0.29, 10.43, 2.04], "La39": [2.45, 2.85, 2.97], "O45": [10.18, 8.95, 0.1], "O46": [1.79, 4.35, 1.46], "O53": [5.58, 7.57, 2.06], "O69": [3.86, 1.76, 0.82], "O74": [1.76, 7.82, 2.33], "O76": [9.91, 0.51, 0.28], "O82": [7.32, 9.84, 1.58], "O94": [4.51, 10.23, 1.83]}}]}